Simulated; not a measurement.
{"formula": "SrAl2Si2O8", "space_group": "C2/c", "property": "band gap under pressure", "method": {"name": "r²SCAN, from cells of slightly less and more volume with the shape and atoms relaxed, at 0 K", "program": "dft", "known_error": "In our tests of r²SCAN on nine mostly stiff crystals without moments, the gap's dE/d ln V was on average 1.0 eV from the measured one and its dE/dP 7 meV per GPa, though a soft crystal's error per GPa can be many times that."}, "notes": ["The remaining notes are on the crystal's structure and ground state.", "A real form can lie above another if it is made at high pressure or temperature. DFT can also misrank two forms, as r²SCAN puts rutile above anatase, and hcp Co above bcc.", "The gap in r²SCAN is typically 20 to 30% too narrow, by our tests."], "values": {"gap_slope_with_pressure_meV_per_GPa": 45.6, "gap_slope_with_log_volume_eV": -4.16, "least_direct_gap_slope_with_log_volume_eV": -4.38, "hydrostatic_bulk_modulus_GPa": 91.1}, "measured": ["Measured: bulk modulus 84 GPa (monoclinic feldspar, single crystal, single-crystal XRD in diamond-anvil cell)."], "structure": {"cell": {"a": 13.088, "b": 13, "c": 8.405, "beta": 99.95}, "sites": [["Sr", "8f", 0.1847, 0.2473, 0.202], ["Al", "8f", 0.0799, 0.3704, 0.5231], ["Al", "8f", 0.1332, 0.0728, 0.8863], ["Si", "8f", 0.0786, 0.1371, 0.5126], ["Si", "8f", 0.1416, 0.4237, 0.8992], ["O", "8f", 0.0461, 0.1319, 0.9948], ["O", "8f", 0.0545, 0.3742, 0.9923], ["O", "8f", 0.1078, 0.25, 0.4473], ["O", "8f", 0.1196, 0.0593, 0.3876], ["O", "8f", 0.1318, 0.4532, 0.3952], ["O", "8f", 0.1386, 0.1242, 0.6969], ["O", "8f", 0.1437, 0.3754, 0.7224], ["O", "8f", 0.2498, 0.3785, 0.0042]], "relaxed_in": "r²SCAN", "starting_structure": "a calculated one from the Materials Project"}, "ground_state": {"method": "r²SCAN", "program": "dft", "energy_above_hull_meV_per_atom": 9, "band_gap_eV": 5.42, "magnetic_order": "none"}, "notes_on_the_results": {"notes": ["With 2% less and more volume (steps of 0.02 in ln V), and the shape and atoms relaxed, the pressure changes by +1.88 and −1.77 GPa, which is a bulk modulus of 91.1 GPa. Each 1% of volume changes a by 0.32%, b by 0.29% and c by 0.39%, and the angles too.", "The r²SCAN gap changes by +80 meV when squeezed and by −86 meV when stretched, so dE/d ln V is −4.16 eV and dE/dP is 45.6 meV per GPa.", "The least direct gap changes by +85 meV when squeezed and by −90 meV when stretched, so its dE/d ln V is −4.38 eV and its dE/dP is 48.1 meV per GPa.", "The remaining notes are on the crystal's structure and ground state.", "The crystal lies 9 meV per atom above another structure of this formula, one from OQMD in space group P2_1/c."]}, "run_times": {"this_property": ["r²SCAN relaxation in a fixed cell, 7 runs (52 atoms, 60 k-points): from 32 s (3 steps) to 58 s (5 steps) on 16 vCPUs (AMD EPYC), summing to 5.4 min.", "r²SCAN single point with band energies, 3 runs (52 atoms, 18 k-points, bands at 42 k-points): 19 to 25 s each on 16 vCPUs (AMD EPYC), summing to 69 s.", "Together these used 1.8 vCPU-hours."]}}